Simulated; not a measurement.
{"formula": "TlCaTiBr6", "space_group": "C2/c", "property": "Bader charges", "method": {"name": "r²SCAN+U+rVV10 (U = 1.4 eV on Ti), with Bader's analysis of the density", "program": "our DFT code", "known_error": "In our tests on over 100 crystals, our DFT code's and VASP's mean charges of an element differed by 0.01 e in the median, and by about 0.3 e at most, in perchlorates, where our DFT code's match a calculation with all the electrons."}, "notes": ["A Bader charge is not an oxidation state: in a salt it's usually smaller, and in an alloy it also counts how the atoms share the space.", "Our own script averages the atoms' charges, and gives any maximum of the density on a bond between two like atoms of a non-metal or metalloid to those atoms.", "The values leave out spin–orbit coupling.", "The remaining notes are on the crystal's structure and ground state.", "In our tests on five chlorides and bromides, the gap in r²SCAN with a U was up to 1.5 eV too narrow.", "r²SCAN+U+rVV10 can choose the wrong magnetic order, or give one to a crystal that really has none.", "A U can give moments to a compound with one d electron that really has none, as it does the metal SrVO₃, and VO₂, whose ions really pair.", "With a U, an order of the d orbitals can distort a crystal far more than it really does."], "caution": "The crystal's structure or ground state is in some doubt; see the notes after the results.", "structure": {"cell": {"a": 7.184, "b": 12.33, "c": 13.624, "beta": 90.44}, "sites": [["Tl", "4a", 0, 0, 0], ["Ca", "4e", 0, 0.3326, 0.25], ["Ti", "4e", 0, 0.6683, 0.25], ["Br", "8f", 0.1294, 0.4857, 0.8633], ["Br", "8f", 0.1657, 0.1935, 0.8638], ["Br", "8f", 0.2064, 0.1774, 0.363]], "relaxed_in": "r²SCAN+U+rVV10 (U = 1.4 eV on Ti)", "starting_structure": "a calculated one from the Alexandria database"}, "values": {"mean_charges_e": {"Tl": 0.73, "Ca": 1.56, "Ti": 1.82, "Br": -0.68}, "mean_basin_volumes_Å3": {"Tl": 32.5, "Ca": 13.7, "Ti": 10.5, "Br": 39.8}}, "ground_state": {"method": "r²SCAN+U+rVV10", "program": "our DFT code", "energy_above_hull_meV_per_atom": 40, "magnetic_order": "ferromagnetic", "kind_of_order_is_decided_in_this_method": false}, "notes_on_the_results": {"notes": ["The remaining notes are on the crystal's structure and ground state.", "The crystal's relaxation began in space group P-31c with 18 atoms in the primitive cell, and didn't keep that symmetry.", "The magnetic order is undecided, since the lowest states are too close to rank with confidence. The spins lie 7.1 Å or more apart and hardly couple, so they would be paramagnetic at all but the lowest temperatures.", "The gap depends on the order: in r²SCAN+U+rVV10 and on the same k-points, another state, with opposed spins and no net moment, has a gap that is 0.11 eV wider."]}, "run_times": {"this_property": ["Our DFT code, r²SCAN+U+rVV10 single point with Bader charges (18 atoms, 75 k-points, spin-polarised): 1.8 min on 16 vCPUs (Intel Xeon)."]}}